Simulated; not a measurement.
{"formula": "Ta6Mo", "space_group": "I4/mmm", "property": "electric field gradients and quadrupole couplings", "method": {"name": "r²SCAN", "program": "dft", "known_error": "In our tests on 74 crystals, 83 quadrupole couplings of various elements lay typically 10% from the measured ones, and within 25% four times in five, though small ones can be far off."}, "notes": ["The gradients are for atoms at rest. Vzz is the tensor's principal value of largest size. A coupling is the size of eQVzz/h, for the isotope's tabulated quadrupole moment Q (Stone, IAEA, INDC(NDS)-0833, 2021). A site's number counts its element's sites in the structure's order.", "Spin–orbit coupling is left out, which can move the gradients at and beside Ta. In our tests it moved some heavy elements' by next to nothing, and Bi's in Bi₂Se₃ by over half."], "caution": "Some of these results are doubtful; see the notes after them.", "values": {"sites": {"Ta1": {"Vzz_1e21_V_per_m2": 1.58, "asymmetry": 0.0, "isotope": "181Ta", "quadrupole_coupling_size_MHz": 121, "highest_NQR_line_MHz": 25.9}, "Ta2": {"Vzz_1e21_V_per_m2": 3.55, "asymmetry": 0.0, "isotope": "181Ta", "quadrupole_coupling_size_MHz": 272, "highest_NQR_line_MHz": 58.2}, "Ta3": {"Vzz_1e21_V_per_m2": -0.75, "asymmetry": 0.0, "isotope": "181Ta", "quadrupole_coupling_size_MHz": 57.6, "highest_NQR_line_MHz": 12.3}, "Mo": {"Vzz_1e21_V_per_m2": -1.63, "asymmetry": 0.0, "Vzz_axis": "along c", "isotope": "95Mo", "quadrupole_coupling_size_MHz": 0.867, "highest_NQR_line_MHz": 0.26}}}, "structure": {"cell": {"a": 3.267, "c": 23.147}, "sites": [["Ta", "4e", 0, 0, 0.1419], ["Ta", "4e", 0, 0, 0.286], ["Ta", "4e", 0, 0, 0.4324], ["Mo", "2a", 0, 0, 0]], "relaxed_in": "r²SCAN", "starting_structure": "a calculated one from the Alexandria database"}, "ground_state": {"method": "r²SCAN", "program": "dft", "energy_above_hull_meV_per_atom": 16, "magnetic_order": "none"}, "notes_on_the_results": {"notes": ["At Mo, a coarser mesh of k-points changes the gradient by 6%.", "By Löwdin's projections, Mo's d orbitals hold 5.42 electrons, and dxy + dx²−y² − (dxz + dyz)/2 − dz² is −0.01, with z along the axis of Vzz. These counts move charge from anions to cations, so they compare only between sites with like neighbours, and to about 0.03 electron. A positive imbalance makes Vzz more positive, but uneven p orbitals, which aren't counted, often outweigh it.", "At Ta1, Ta2 and Ta3, a coarser mesh of k-points may change the gradient by up to a quarter, or by 0.04 × 10²¹ V/m² where it is small.", "The remaining notes are on the crystal's structure and ground state.", "Another structure of this formula, one from Alexandria in space group C2/m, lies 8 meV per atom below the crystal."]}, "run_times": {"this_property": ["r²SCAN single point with electric field gradients (7 atoms, 3,125 k-points): 18 s on 16 vCPUs (Intel Xeon).", "r²SCAN single point with electric field gradients (7 atoms, 1,600 k-points): 34 s on 4 vCPUs (Intel Xeon).", "r²SCAN single point (7 atoms, 675 k-points): 13 s on 4 vCPUs (Intel Xeon).", "Together these used 7.9 vCPU-minutes."]}}